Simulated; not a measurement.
{"formula": "Zr2InN", "space_group": "P6_3/mmc", "property": "vacancy", "of": {"defect": "N vacancy", "charge": 0}, "method": {"name": "r²SCAN supercell, relaxed in a fixed cell", "program": "dft", "known_error": "In 25 pure metals the vacancy's energy was 0.3 eV from the measured one on average and up to 1.1 eV off; no alloy or metallic compound was checked, and of magnetic compounds only two oxides, whose O vacancies were 0.3 and 0.9 eV too high."}, "notes": ["It is in a supercell of 72 atoms that repeats every 9.9 Å.", "In the compound the chemical potential of N is at most its element's, and wherever it is lower, the vacancy costs less by as much."], "structure": {"cell": {"a": 3.29, "c": 14.915}, "sites": [["Zr", "4f", "1/3", "2/3", 0.5839], ["In", "2c", "1/3", "2/3", 0.25], ["N", "2a", 0, 0, 0]], "relaxed_in": "r²SCAN", "starting_structure": "a calculated one from the Materials Project"}, "values": {"formation_energy_with_its_atom_put_in_its_element_eV": 4.59, "the_same_with_no_atom_moved_eV": 4.77, "element_as": "N₂ molecules", "change_of_net_moment_muB": 0.0}, "ground_state": {"method": "r²SCAN", "program": "dft", "energy_above_hull_meV_per_atom": 0, "magnetic_order": "none"}, "notes_on_the_results": {"notes": ["Relaxing moves the nearest atoms: 6 Zr by 0.04 Å outwards on average.", "A learned potential (PET-OMat) gave DFT its first guess, and found no other low minimum by pushing the atoms around this vacancy."]}, "run_times": {"this_property": ["The learned potential PET-OMat, relaxations of a supercell with a vacancy (71 atoms, 1 defect position): 39 s on 16 vCPUs (AMD EPYC).", "r²SCAN relaxation in a fixed cell, 2 runs (18 k-points): 4.0 min (72 atoms, 4 steps) and 4.8 min (71 atoms, 5 steps) on 16 vCPUs (AMD EPYC).", "r²SCAN single point, 4 runs (71 atoms): from 39 s (18 k-points) to 3.2 min (18 k-points, spin-polarised) on 16 vCPUs, summing to 7.5 min.", "r²SCAN single point, 2 runs (8 atoms): 6 s (162 k-points) and 20 s (1,296 k-points) on 4 vCPUs (Intel Xeon).", "Together these used 4.6 vCPU-hours.", "Its runs, timed or not, include those on the perfect crystal, but not any shared ones behind its element's energy."]}}